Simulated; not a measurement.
{"formula": "MgMnSi2O6", "space_group": "C2/c", "property": "relaxed structure and formation energy", "method": {"name": "r²SCAN+U (U = 1.7 eV on Mn)", "program": "dft", "known_error": "On oxides and halides with a U in our tests, it missed measured formation enthalpies by 0.03 eV per atom and volumes by 1% on average. Its competing phases and elements may have used any of our builds. Put on one zero, their energies agreed within 0.13 meV per atom in nine of ten, but about one magnetic run in fifty ended in another state."}, "notes": ["The hull is built from a list of measured and predicted phases of these elements, in the same method. Most of those were relaxed by a learned potential and then loosely by DFT, which in a few left the potential's cell as it was.", "The energies of the metals with a U, and of O₂, F₂ and Cl₂, each have a shift that is fitted to measured formation enthalpies.", "A label such as O1 counts that element's sites, in the structure's order.", "The formation energy is relative to hcp Mg, Mn's fitted energy, diamond Si and O₂'s fitted energy.", "In our tests on oxides of divalent Mn or Ni, the gap in r²SCAN with a U was mostly too narrow, by up to 1.8 eV.", "r²SCAN+U can choose the wrong magnetic order, or give one to a crystal that really has none."], "structure": {"cell": {"a": 10.208, "b": 8.99, "c": 5.394, "beta": 112.45}, "sites": [["Mg", "4e", 0, 0.2588, 0.25], ["Mn", "4e", 0, 0.8977, 0.25], ["Si", "8f", 0.2065, 0.4125, 0.6916], ["O", "8f", 0.1193, 0.2608, 0.6426], ["O", "8f", 0.1225, 0.0979, 0.1764], ["O", "8f", 0.1542, 0.5261, 0.8768]], "relaxed_in": "r²SCAN+U (U = 1.7 eV on Mn)", "before_relaxation": {"source": "a calculated one from the Materials Project", "space_group": "C2/c", "cell": {"a": 10.112, "b": 9.337, "c": 5.474, "beta": 111.59}, "sites": [["Mg", "4e", 0, 0.2417, 0.25], ["Mn", "4e", 0, 0.8953, 0.25], ["Si", "8f", 0.2019, 0.4139, 0.7096], ["O", "8f", 0.1191, 0.2626, 0.6284], ["O", "8f", 0.1235, 0.0931, 0.1675], ["O", "8f", 0.1504, 0.4968, 0.9269]]}}, "values": {"formation_energy_eV_per_atom": -2.912, "energy_above_hull_meV_per_atom": 33, "band_gap_eV": 3.53, "gap_is_direct": false, "least_direct_gap_eV": 3.63, "density_g_per_cm3": 3.36, "volume_Å3_per_atom": 11.44, "magnetic_order": "antiferromagnetic", "kind_of_order_is_decided_in_this_method": true, "net_moment_μB_per_formula_unit": 0.0, "dimensions_of_bonding": 3, "is_polar": false, "nearest_neighbours_Å": {"Si–O": 1.59, "Mg–O": 2.0, "Mn–O": 2.1}, "neighbours": {"Mg": "6 O (2 at 2.00, 2 at 2.05 and 2 at 2.42 Å)", "Mn": "6 O (2 at 2.10, 2 at 2.16 and 2 at 2.31 Å) [MnO₆ octahedron, uneven bonds, angles 78 to 98°]", "Si": "4 O at 1.59 to 1.67 Å [SiO₄ tetrahedron, angles 100 to 118°]", "O1": "1 Si at 1.59 Å, 1 Mg at 2.00 Å and 1 Mn at 2.10 Å", "O2": "1 Si at 1.62 Å, 1 Mg at 2.05 Å and 2 Mn at 2.16 and 2.31 Å", "O3": "2 Si at 1.65 and 1.67 Å (140° apart) and 1 Mg at 2.42 Å"}, "shortest_distances_of_other_pairs_Å": {"Mg–Si": 2.86, "Mg–Mn": 3.04, "Si–Si": 3.12, "Mn–Mn": 3.26, "Mn–Si": 3.34}, "lowest_mixture_of_other_formulas": [{"formula": "MgSiO3", "space_group": "P2_1/c", "share_of_atoms": 0.5, "formation_energy_eV_per_atom": -3.158, "structure_is_from": "the Materials Project"}, {"formula": "MnSiO3", "space_group": "P-1", "share_of_atoms": 0.5, "formation_energy_eV_per_atom": -2.711, "structure_is_from": "the Materials Project"}], "energy_above_that_mixture_meV_per_atom": 23}, "measured": ["Measured on MnMgSi2O6 (kanoite, P21/c): density 3.66 g/cm³.", "Measured on MnMgSi2O6 (kanoite, P21/c): density 3.6 g/cm³ (calculated from X-ray cell, natural Mn1.02Mg0.88Fe0.10)."], "notes_on_the_results": {"notes": ["DFT reaches this structure both by itself and after a learned potential has taken the relaxation's first steps. No distortion of lower symmetry was looked for, except any that an order of spins or orbitals brings, so the crystal may be unstable against one.", "Through its 6 O, Mg shares edges with 3 Mn and 2 Si, and corners with 4 Si. Through its 6 O, Mn shares edges with 3 Mg and 2 Mn, and corners with 6 Si. Through its 4 O, Si shares an edge with 1 Mg, and corners with 2 Mg, 3 Mn and 2 Si (Si–O–Si 140°).", "The crystal lies 33 meV per atom above another structure of this formula, one from the Materials Project in space group Pbca. That structure has a formation energy of −2.944 eV per atom and 10.8 Å³ per atom, and is listed with 80 atoms in its primitive cell. On its own mesh of k-points, that structure's gap is 3.8 eV in r²SCAN+U (a full calculation may find another magnetic order, and a gap that differs by about 1 eV).", "Occupations of the d shells' natural orbitals, out of 1 for each spin, with U = 1.7 eV on Mn: Mn, majority 1.00 × 3, 0.99 × 2 and minority 0.09, 0.08, 0.03 × 2, 0.02.", "The band gap is indirect, from the zone-boundary point k = (1, 0, 0) to Γ. The least direct gap lies at Γ. Here k is in the reciprocal axes of the conventional cell."]}, "run_times": {"relaxation_and_ground_state": ["r²SCAN+U single point, 17 runs (spin-polarised): from 7 s (20 atoms, 30 k-points, light settings) to 64 s (20 atoms, 175 k-points) on 4 vCPUs, summing to 4.7 min.", "r²SCAN+U single point (20 atoms, 175 k-points, spin-polarised): 3 s on one H100 GPU.", "r²SCAN+U relaxation, 2 runs (20 atoms, spin-polarised): 29 s (45 k-points, 6 steps) and 30 s (30 k-points, 10 steps) on 4 vCPUs (Intel Xeon).", "r²SCAN+U single point with band energies, 2 runs (20 atoms, 175 k-points, spin-polarised): 28 s (bands at 20 k-points) and 41 s (bands at 79 k-points) on 16 vCPUs (Intel Xeon).", "Together these used 41 vCPU-minutes and 3 s of an H100."]}}